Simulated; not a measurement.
{"formula": "V2Ir3Pt3", "space_group": "Pm", "property": "plasma frequency and Fermi velocity", "method": {"name": "r²SCAN", "program": "The DFT code and BoltzTraP2 26.3.1", "known_error": "In our tests on 28 metals, its plasma frequencies missed the measured ones by 13% in the median and were mostly too high, most of all in the magnets Fe and FeSn, at 1.7 and 2.6 times the measured."}, "notes": ["BoltzTraP2 interpolated the bands from 518 irreducible k-points. The sums over the Fermi surface are at 300 K, without spin–orbit coupling. The plasma frequency is Drude's, unscreened. All electrons are taken to have one mean free path λ, which isn't calculated. Correlations that make electrons heavier are left out.", "These are the figures of the magnetic order that is given, and can change much with that order."], "caution": "The crystal's structure or ground state is in some doubt; see the notes after the results.", "structure": {"cell": {"a": 5.452, "b": 4.373, "c": 5.473, "beta": 119.56}, "sites": [["V", "1a", 0, 0, 0], ["V", "1b", 0.3326, 0.5, 0.6859], ["Ir", "1a", -0.0002, 0, 0.5115], ["Ir", "1a", 0.5003, 0, 0.0042], ["Ir", "1b", 0.8375, 0.5, 0.6784], ["Pt", "1a", 0.5005, 0, 0.5138], ["Pt", "1b", 0.3294, 0.5, 0.177], ["Pt", "1b", 0.8377, 0.5, 0.18]], "relaxed_in": "r²SCAN", "starting_structure": "a calculated one from the Open Quantum Materials Database"}, "values": {"plasma_frequency_eV": 3.65, "rms_fermi_velocity_1e5_m_per_s": 3.26, "resistivity_times_mean_free_path_1e-16_ohm_m2": 13.1, "lowest_plasma_frequency_eV": 3.46, "highest_plasma_frequency_eV": 3.89, "resistivity_times_mean_free_path_along_best_axis_1e-16_ohm_m2": 11.9, "resistivity_times_mean_free_path_along_worst_axis_1e-16_ohm_m2": 14.4, "spin_polarisation_of_current_percent": 9}, "ground_state": {"method": "r²SCAN", "program": "dft", "energy_above_hull_meV_per_atom": 71, "magnetic_order": "ferromagnetic", "kind_of_order_is_decided_in_this_method": false}, "notes_on_the_results": {"notes": ["The plasma frequency is 3.89 eV along [10−1], 3.58 along [101] and 3.46 along b, with a root mean square of 3.65.", "The resistivity times λ is 11.9 × 10⁻¹⁶ Ω m² at 7° from [10−1], 13.5 at 7° from [101] and 14.4 along b, with a harmonic mean of 13.1.", "The mean plasma frequency is 2.70 eV for the majority spin and 2.46 eV for the minority spin, which add in squares. In these sums the two spins have 0.38 and 0.30 states per eV and atom, with root-mean-square velocities of 3.22 and 3.32 × 10⁵ m/s. With one relaxation time, the current's spin polarisation is 9%, in favour of the majority spin.", "The remaining notes are on the crystal's structure and ground state.", "The magnetic order is undecided, since the lowest states are too close to rank with confidence. DFT often gives a metal weak moments that the real one lacks, so this one's may not be real."]}, "run_times": {"this_property": ["r²SCAN single point with band energies, 3 runs (8 atoms, 768 k-points, spin-polarised): from 51 s (bands at 518 k-points) to 96 s (bands at 320 k-points) on 16 vCPUs, summing to 4.0 min.", "BoltzTraP2, band interpolation and Boltzmann transport, 2 runs (8 atoms): 6 s (17 bands, 198 irreducible k-points) and 8 s (18 bands, 518 irreducible k-points) on 4 vCPUs (AMD EPYC).", "Together these used 65 vCPU-minutes."]}}